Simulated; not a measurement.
{"formula": "Zr2MnFe", "space_group": "P4/mmm", "property": "magnetocrystalline anisotropy and orbital moments", "method": {"name": "r²SCAN with spin–orbit coupling, in the projected form, by second variation, summed by tetrahedra", "program": "dft", "known_error": "On 20 ferromagnetic metals in our tests, given their measured structures and orders, it had the measured easy direction for 16 and the anisotropy constant within a factor of two for 10, but another order can reverse its sign. r²SCAN has no unique form for spins that can tilt. On 60 random magnets with small cells, in the DFT code but with smearing, older PAW data and coarser k-meshes, the spin–orbit part in its multicollinear form, which we trust less, differed from the projected form's by a median of 21%, and had the other sign for 6. In the projected form, second variation came within 10% of self-consistent runs for 56 of the 58 of those that had both."}, "notes": ["The anisotropy field is 2K/M, the magnetic hardness is √(K/μ₀M²), and the bound on the energy product is for a coercivity as large as that field.", "The anisotropy is for 0 K, and includes the dipolar energy. We haven't tested the orbital moments against measurements.", "The remaining notes are on the crystal's structure and ground state.", "r²SCAN puts the magnetic metals Cr, Fe and Co too low in energy beside many of their compounds, so one that has been made can seem unstable, most of all where that element is among its competing phases.", "r²SCAN can give a metal moments that are too large, or that the real one lacks, and can choose the wrong order."], "values": {"anisotropy_constant_MJ_per_m3": 0.62, "anisotropy_energy_meV_per_magnetic_atom": 0.14, "easy_axis": "c", "direction_is_clear_of_the_k_point_error": true, "anisotropy_field_T": 2.7, "magnetic_hardness_parameter": 1.54, "bound_on_the_energy_product_kJ_per_m3": 65, "spin_magnetisation_T": 0.57, "orbital_moments_μB": {"spins along c": {"Zr": -0.025, "Mn": -0.008, "Fe": 0.043}, "spins along a": {"Zr": -0.023, "Mn": -0.003, "Fe": 0.04}}}, "structure": {"cell": {"a": 3.248, "c": 6.726}, "sites": [["Zr", "2g", 0, 0, 0.2668], ["Mn", "1c", 0.5, 0.5, 0], ["Fe", "1d", 0.5, 0.5, 0.5]], "relaxed_in": "r²SCAN", "starting_structure": "a calculated one from the Alexandria database"}, "ground_state": {"method": "r²SCAN", "program": "dft", "energy_above_hull_meV_per_atom": 114, "magnetic_order": "ferrimagnetic"}, "notes_on_the_results": {"notes": ["Spin–orbit coupling is added to the collinear state by second variation. In r²SCAN the spin moments within atomic spheres are Zr −0.54, Mn 3.60, Fe 1.90 μB. The magnetic atoms are taken to be those of Mn and Fe.", "The easy axis is c. Spins at right angles to it, along a, cost 0.137 meV per magnetic atom more, so K = 0.62 MJ/m³, to within about 0.06 from the k-points and how they are summed.", "In meV per magnetic atom, the energy along a less that along c is made of +0.147 from spin–orbit coupling in second variation with smearing, +0.006 from removing the smearing and −0.016 from the dipolar fields between the atoms (without a sample's shape). Half the change in each element's spin–orbit energy is Zr +0.115, Mn −0.006, Fe +0.032. That splits what two elements cause together equally between them, and would add up to the first part if second order were exact.", "Orbital moments are means over a site's atoms, projected on orthogonalised (Löwdin) atomic orbitals, in second variation, and positive where parallel to the atom's spin.", "The dipolar part is summed over the spin density of the run without spin–orbit coupling. It leaves out each atom's field on itself, taking an atom to be all the points that lie nearest to it.", "In its projected form, r²SCAN sees the spin density only along the direction that is being tested, so a tilt of the spins away from that direction has no exchange field.", "The finest k-mesh has 4,096 points. The directions' energies are summed on it by tetrahedra, which have no smearing but converge more slowly with the k-mesh. The density, the spin and orbital moments and the elements' shares have a Gaussian smearing of 0.1 eV. The PAW data and the cutoff, of 561 eV, are the defaults of the DFT code."]}, "run_times": {"this_property": ["r²SCAN single point (4 atoms, 512 k-points, spin-polarised): 26 s on 4 vCPUs (Intel Xeon).", "NumPy and SciPy, dipolar sum over the spin density: 2 s on 4 vCPUs (Intel Xeon).", "r²SCAN single point with force-theorem magnetic anisotropy, continued from the converged state (4 atoms, 512 k-points, 4,096-point k-mesh for the non-self-consistent bands, spin-polarised): 2.4 min on 4 vCPUs (Intel Xeon).", "Together these used 11 vCPU-minutes."]}}